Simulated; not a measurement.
{"formula": "InGa6Sn2", "space_group": "C2/m", "property": "electric field gradients and quadrupole couplings", "method": {"name": "r²SCAN", "program": "dft", "known_error": "In our tests on 74 crystals, 83 quadrupole couplings of various elements lay typically 10% from the measured ones, and within 25% four times in five, though small ones can be far off."}, "notes": ["The gradients are for atoms at rest. Vzz is the tensor's principal value of largest size. A coupling is the size of eQVzz/h, for the isotope's tabulated quadrupole moment Q (Stone, IAEA, INDC(NDS)-0833, 2021). A site's number counts its element's sites in the structure's order.", "Spin–orbit coupling is left out, which can move the gradients at and beside In and Sn. In our tests it moved some heavy elements' by next to nothing, and Bi's in Bi₂Se₃ by over half.", "The remaining notes are on the crystal's structure and ground state.", "r²SCAN puts grey tin, the reference for Sn, about 0.1 eV per atom too far below white tin, the metal (against the real difference in Mehl et al., arXiv:2010.07168). So a metal's formation energy can be about 0.1 eV too high for each Sn atom, as our fit to measured intermetallics also finds, with a wide scatter. That changes its energy above the hull only where elemental Sn is a competing phase."], "caution": "Some of these results are doubtful; see the notes after them.", "values": {"sites": {"In": {"Vzz_1e21_V_per_m2": -12.1, "asymmetry": 0.47, "isotope": "115In", "quadrupole_coupling_size_MHz": 226, "highest_NQR_line_MHz": 37.0}, "Ga1": {"Vzz_1e21_V_per_m2": -3.88, "asymmetry": 0.7, "Vzz_axis": "at 18° to its shortest bond (to Ga)", "isotope": "69Ga", "quadrupole_coupling_size_MHz": 16.1, "highest_NQR_line_MHz": 8.66}, "Ga2": {"Vzz_1e21_V_per_m2": 3.37, "asymmetry": 0.75, "Vzz_axis": "at 78° to its shortest bond (to Ga)", "isotope": "69Ga", "quadrupole_coupling_size_MHz": 13.9, "highest_NQR_line_MHz": 7.59}, "Sn": {"Vzz_1e21_V_per_m2": 12.9, "asymmetry": 0.49}}}, "structure": {"cell": {"a": 12.677, "b": 6.879, "c": 4.793, "beta": 82.56}, "sites": [["In", "2a", 0, 0, 0], ["Ga", "4h", 0, 0.2978, 0.5], ["Ga", "8j", 0.1777, 0.1955, 0.6925], ["Sn", "4i", 0.3548, 0, 0.9261]], "relaxed_in": "r²SCAN", "starting_structure": "a calculated one from the Alexandria database"}, "ground_state": {"method": "r²SCAN", "program": "dft", "energy_above_hull_meV_per_atom": 131, "magnetic_order": "none"}, "notes_on_the_results": {"notes": ["By Löwdin's projections, Ga1's p orbital along the axis of Vzz holds 0.67 electrons, and the two across it 0.61 each on average; Ga2's p orbital along the axis of Vzz holds 0.63 electrons, and the two across it 0.69 each on average. These counts move charge from anions to cations, so they compare only between sites with like neighbours, and to about 0.03 electron. In our tests an imbalance of under 0.2 electron followed the gradient poorly.", "At In and Sn, a coarser mesh of k-points may change the gradient by up to a quarter, or by 0.04 × 10²¹ V/m² where it is small.", "The remaining notes are on the crystal's structure and ground state.", "The crystal's relaxation moved far from the starting structure."]}, "run_times": {"this_property": ["r²SCAN single point with electric field gradients, 2 runs (9 atoms): 18 s (960 k-points) and 45 s (2,160 k-points) on 16 vCPUs (Intel Xeon).", "r²SCAN single point (9 atoms, 480 k-points): 13 s on 16 vCPUs (AMD EPYC).", "Together these used 20 vCPU-minutes."]}}